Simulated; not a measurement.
{"formula": "La2Ir3ZnGa4", "space_group": "P-4m2", "property": "relaxed structure and formation energy", "method": {"name": "r²SCAN", "program": "dft", "known_error": "On alloys and other crystals with few anions or none in our tests, it missed measured formation enthalpies by 0.05 eV per atom and volumes by 1.5% on average. Its competing phases and elements may have used any of our builds. Put on one zero, their energies agreed within 0.13 meV per atom in nine of ten, but about one magnetic run in fifty ended in another state."}, "notes": ["A learned potential took the relaxation's first steps, and DFT finished it. No distortion of lower symmetry was looked for, except any that an order of spins or orbitals brings, so the crystal may be unstable against one.", "The values with spin–orbit coupling rest on a further run, with no atom moved. All the others leave it out.", "The hull is built from a list of measured and predicted phases of these elements, in the same method. Most of those were relaxed by a learned potential and then loosely by DFT, which in a few left the potential's cell as it was.", "In our tests the cohesive energies of 22 transition metals missed by 0.4 eV per atom on average, and a compound carries its elements' errors in proportion.", "The states at the Fermi level are averaged over about 0.1 eV.", "A label such as Ir1 counts that element's sites, in the structure's order.", "The formation energy is relative to double hcp La, fcc Ir, hcp Zn and α-Ga.", "Our list of phases has no other structure of this formula, so none was compared."], "values": {"formation_energy_eV_per_atom": -0.712, "energy_above_hull_meV_per_atom": 67, "cohesive_energy_eV_per_atom": 4.92, "band_gap_eV": 0.0, "states_at_fermi_level_per_eV_per_atom": 0.71, "unenhanced_sommerfeld_coefficient_mJ_per_K2_per_mol_of_atoms": 1.66, "density_g_per_cm3": 10.43, "volume_Å3_per_atom": 19.09, "magnetic_order": "none", "formation_energy_with_spin_orbit_eV_per_atom": -0.705, "band_gap_with_spin_orbit_eV": 0.0, "states_at_fermi_level_with_spin_orbit_per_eV_per_atom": 0.67, "dimensions_of_bonding": 3, "is_polar": false, "nearest_neighbours_Å": {"Ir–Ga": 2.53, "Zn–Ga": 2.53, "La–Ir": 3.22}, "neighbours": {"La": "6 Ir (4 at 3.22 and 2 at 3.45 Å), 8 Ga (4 at 3.27 and 4 at 3.36 Å) and 2 Zn at 3.45 Å", "Ir1": "4 Ga at 2.53 Å, 4 Zn at 2.99 Å and 4 La at 3.45 Å [distorted cuboctahedron]", "Ir2": "5 Ga at 2.54 Å and 4 La at 3.22 Å", "Zn": "4 Ga at 2.53 Å, 4 Ir at 2.99 Å and 4 La at 3.45 Å [distorted cuboctahedron]", "Ga1 and Ga2": "4 Ir at 2.54 Å, 4 Ga at 2.99 Å and 4 La at 3.36 Å [distorted cuboctahedron]", "Ga3": "3 Ir (2 at 2.53 and 1 at 2.54 Å), 2 Zn at 2.53 Å and 4 La at 3.27 Å"}, "lowest_mixture_of_other_formulas": [{"formula": "La2Ir3Ga5", "space_group": "Ibam", "share_of_atoms": 0.792, "formation_energy_eV_per_atom": -0.831, "structure_is_from": "Alexandria"}, {"formula": "LaIr2Zn3", "space_group": "P6/mmm", "share_of_atoms": 0.15, "formation_energy_eV_per_atom": -0.569, "structure_is_from": "Alexandria"}, {"formula": "LaIrZn", "space_group": "Pnma", "share_of_atoms": 0.037, "formation_energy_eV_per_atom": -0.681, "structure_is_by_analogy": true}, {"formula": "LaZn3Ga", "space_group": "I4mm", "share_of_atoms": 0.021, "formation_energy_eV_per_atom": -0.495, "structure_is_from": "Alexandria"}], "energy_above_that_mixture_meV_per_atom": 67}, "structure": {"cell": {"a": 4.225, "c": 10.695}, "sites": [["La", "2g", 0, 0.5, 0.2553], ["Ir", "1a", 0, 0, 0], ["Ir", "2g", 0, 0.5, 0.6321], ["Zn", "1b", 0.5, 0.5, 0], ["Ga", "1c", 0.5, 0.5, 0.5], ["Ga", "1d", 0, 0, 0.5], ["Ga", "2g", 0, 0.5, 0.8692]], "relaxed_in": "r²SCAN", "before_relaxation": {"source": "a calculated one from the Alexandria database", "space_group": "P-4m2", "cell": {"a": 4.232, "c": 10.879}, "sites": [["La", "2g", 0, 0.5, 0.2566], ["Ir", "1a", 0, 0, 0], ["Ir", "2g", 0, 0.5, 0.6331], ["Zn", "1b", 0.5, 0.5, 0], ["Ga", "1c", 0.5, 0.5, 0.5], ["Ga", "1d", 0, 0, 0.5], ["Ga", "2g", 0, 0.5, 0.8675]]}}, "notes_on_the_results": {"notes": ["No lower state came from starting with parallel or opposed spins."]}, "run_times": {"relaxation_and_ground_state": ["The learned potential PET-MAD, first guess at the structure, which DFT may not use (10 atoms): 12 s on 4 vCPUs (AMD EPYC).", "r²SCAN single point, 9 runs (10 atoms): from 14 s (216 k-points, light settings) to 40 s (196 k-points, spin-polarised, light settings) on 4 vCPUs (Intel Xeon), summing to 4.2 min.", "r²SCAN single point, 3 runs (20 atoms, spin-polarised, light settings): from 11 s (98 k-points) to 33 s (108 k-points) on 16 vCPUs, summing to 64 s.", "r²SCAN relaxation (10 atoms, 196 k-points, 6 steps): 52 s on 4 vCPUs (Intel Xeon).", "r²SCAN single point with band energies (10 atoms, 256 k-points, bands at 115 k-points): 20 s on 16 vCPUs (Intel Xeon).", "r²SCAN single point with density of states (10 atoms, 147 k-points, 1,176-point k-mesh for the density of states): 35 s on 4 vCPUs (Intel Xeon).", "r²SCAN+SOC single point with density of states (10 atoms, 147 k-points, 1,176-point k-mesh for the density of states): 58 s on 16 vCPUs (Intel Xeon).", "Together these used 61 vCPU-minutes."]}}